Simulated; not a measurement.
{"formula": "Bi2Te3", "space_group": "R-3m", "property": "a first look at the phonon spectrum and its stability", "method": {"name": "harmonic phonons in a learned potential, starting from the crystal as relaxed in r²SCAN+rVV10", "program": "the learned potential PET-OMAD", "settings": {"potential": "PET-OMAD"}, "run_in": "PET-OMAD", "by_quantity": ["standard entropy: PET-OMAD, harmonic, on a structure that the potential relaxed and DFT didn't, at 298 K", "heat capacity: PET-OMAD, harmonic, at constant volume, on a structure that the potential relaxed and DFT didn't, at 298 K", "highest phonon at Γ without LO–TO splitting: PET-OMAD, harmonic, on a structure that the potential relaxed and DFT didn't"], "in_general": "The potential, and not DFT, relaxes the crystal. Force constants come from moving each atom in a supercell. A potential has no electric fields or spins, so the LO–TO splitting is missing. In PET-MAD, 14 of 217 non-magnetic crystals known at room temperature have imaginary modes, and nine in ten of the stable ones' entropies lie within 8% of measured ones (CRC Handbook; Robie and Hemingway, 1995). The potential gives the forces, and no DFT is run. Our own scripts relax the crystal, and find the force constants and frequencies at the calculated wavevectors. phonopy interpolates, and the scripts sum over its modes.", "caveats": ["The potential has no electric fields, so a polar insulator's LO–TO splitting is missing, and the top of its spectrum may be too low. PET-OMAD learned no dispersion forces, so the low modes that move whole layers, chains or molecules are unsure."]}, "notes": ["Harmonic phonons in the learned potential PET-OMAD, which learned PBEsol, from moving each atom in a supercell at least 17 Å across. The potential itself relaxed the crystal, to 33.65 Å³ per atom, and every value here is for that structure, which DFT didn't relax. The potential has no electric fields, so a polar insulator's LO–TO splitting is missing, and the top of its spectrum may be too low. PET-OMAD learned no dispersion forces, so the low modes that move whole layers, chains or molecules are unsure.", "Dispersion: every mode's frequency in cm⁻¹ along three lines from Γ, in the reciprocal axes of the conventional cell, up to the wave that doubles the primitive cell. A point with * is interpolated."], "values": {"has_no_imaginary_phonon_by_a_learned_potential": true, "lowest_optical_phonon_at_Γ_(negative_if_imaginary)_by_a_learned_potential_in_cm⁻¹": 39, "highest_phonon_at_Γ_without_the_LO_shift_by_a_learned_potential_in_cm⁻¹": 131, "lowest_phonon_among_the_waves_that_double_the_cell_(negative_if_imaginary)_by_a_learned_potential_in_cm⁻¹": 20, "most_imaginary_phonon_(negative_or_0_if_there_is_none)_by_a_learned_potential_in_cm⁻¹": 0, "top_of_the_phonon_spectrum_by_a_learned_potential_in_cm⁻¹": 140, "mean_phonon_frequency_by_a_learned_potential_in_cm⁻¹": 79, "ratio_of_the_lowest_phonon_gap's_upper_edge_to_its_lower_(1_if_there_is_no_gap)_by_a_learned_potential": 1, "zero-point_energy_by_a_learned_potential_in_meV_per_atom": 14.6, "vibrational_entropy_at_298_K_by_a_learned_potential_in_J/(K·mol_of_atoms)": 51.9, "harmonic_heat_capacity_at_298_K_by_a_learned_potential_in_J/(K·mol_of_atoms)": 24.6}, "structure": {"cell": {"a": 4.393, "c": 31.47}, "sites": [["Bi", "6c", 0, 0, 0.3982], ["Te", "3a", 0, 0, 0], ["Te", "6c", 0, 0, 0.2141]], "relaxed_in": "r²SCAN+rVV10", "starting_structure": "a measured one from the Crystallography Open Database"}, "notes_on_the_results": {"notes": ["Stability: no mode is imaginary at the wavevectors that were calculated, and the interpolation finds none between them, though it can miss a weak instability to a uniform strain.", "At Γ the optical modes are at 39 (×2), 62, 69 (×2), 97 (×2), 102, 108 (×2), 130 and 131 cm⁻¹. The whole spectrum's top is 140 cm⁻¹.", "On the zone's boundary, where a wave doubles the cell, the lowest mode at each point is 20 cm⁻¹ at q = (0, 0, 3/2), 27 cm⁻¹ at q = (1/2, 0, 1/2) and 32 cm⁻¹ at q = (0, 1/2, 1). The softest has 63% of its kinetic energy on Bi and 37% on Te, and moves the atoms mostly perpendicular to c. Bi moves furthest. Here q is in the reciprocal axes of the conventional cell.", "The spectrum has no gap wider than 6 cm⁻¹.", "The mean frequency is 79 cm⁻¹. By element it is 67 for Bi and 86 for Te. At 298 K the root-mean-square displacement along one axis, averaged over all directions, is 0.132 Å for Bi and 0.126 Å for Te.", "The zero-point energy is 14.6 meV per atom, and the vibrational free energy, with it, is −82 meV per atom at 298 K, −275 at 600 K and −590 at 1000 K. At 298 K the entropy is 51.9 and the heat capacity at constant volume 24.6 J/(K·mol of atoms), which is 99% of 3R. These leave out anharmonicity, thermal expansion and any part of the electrons or spins.", "Along (ζ, 0, 0), ζ = 0: 0 (×3), 39 (×2), 62, 69 (×2), 97 (×2), 102, 108 (×2), 130, 131; ζ = 3/8*: 33, 36, 45, 46, 53, 64, 76, 82, 89, 96, 101, 103, 110, 115, 126; ζ = 3/4: 28, 29, 38, 42, 52, 57, 77, 84, 95, 99, 104, 111, 115, 122, 126; ζ = 9/8*: 14, 15, 27, 40, 46, 57, 79, 86, 98, 100, 108, 110, 112, 131, 133; ζ = 3/2: 32, 36, 48, 49, 51, 67, 80, 82, 96, 98, 101, 104, 105, 116, 124.", "Along (ζ, ζ, 0), ζ = 0: as above; ζ = 1/6*: 26, 31, 40, 49, 51, 61, 75, 83, 86, 100, 101, 109, 116, 117, 121; ζ = 1/4: 34, 34, 48, 53, 59, 66, 75, 81, 90, 101, 102, 106, 111, 111, 114; ζ = 1/3*: 38, 40, 48, 55, 58, 65, 79, 83, 86, 100, 106, 106, 110, 111, 111; ζ = 1/2: 32, 36, 48, 49, 51, 67, 80, 82, 96, 98, 101, 104, 105, 116, 124.", "Along (0, 0, ζ), ζ = 0: as above; ζ = 3/8*: 6 (×2), 9, 39 (×2), 60, 71 (×2), 98 (×2), 105, 108 (×2), 131, 132; ζ = 3/4*: 12 (×2), 17, 38 (×2), 57, 76 (×2), 99 (×2), 108 (×2), 111, 134, 136; ζ = 9/8*: 17 (×2), 24, 36 (×2), 53, 80 (×2), 102 (×2), 107 (×2), 115, 137, 139; ζ = 3/2: 20 (×2), 27, 35 (×2), 51, 82 (×2), 104 (×2), 106 (×2), 117, 138, 140."]}, "run_times": {"this_calculation": ["The learned potential PET-OMAD, relaxation, and finite-displacement phonons in a supercell (160 atoms, 30 displacements): 20 s on 4 vCPUs (AMD EPYC).", "phonopy, phonon spectrum and thermal properties from given force constants (5 atoms): 1 s on 4 vCPUs (AMD EPYC).", "phonopy, phonon dispersion from given force constants (5 atoms): 2 s on 4 vCPUs (AMD EPYC).", "Together these used 92 vCPU-seconds."]}}